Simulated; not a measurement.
{"formula": "LaPt6B2", "space_group": "P6/mmm", "property": "relaxed structure and formation energy", "method": {"name": "r²SCAN", "program": "our DFT code", "known_error": "On alloys and other crystals with few anions or none in our tests, it missed measured formation enthalpies by 0.05 eV per atom and volumes by 1.5% on average. Its competing phases and elements may have used one too. Put on one zero, their energies agreed within 0.13 meV per atom in nine of ten, but about one magnetic run in fifty ended in another state."}, "notes": ["A learned potential took the relaxation's first steps, and DFT finished it. No distortion of lower symmetry was looked for, except any that an order of spins or orbitals brings, so the crystal may be unstable against one.", "The values with spin–orbit coupling rest on a further run, with no atom moved. All the others leave it out. In our tests on six compounds, our DFT code and VASP differed by 0.01 eV per atom on average in the coupling's effect on the formation energy.", "The hull is built from a list of measured and predicted phases of these elements, in the same method. Most of those were relaxed by a learned potential and then loosely by DFT, which in a few left the potential's cell as it was.", "In our tests the cohesive energies of 22 transition metals missed by 0.4 eV per atom on average, and a compound carries its elements' errors in proportion.", "The states at the Fermi level are averaged over about 0.1 eV.", "The formation energy is relative to double hcp La, fcc Pt and α-rhombohedral B.", "Our list of phases has no other structure of this formula, so none was compared."], "structure": {"cell": {"a": 5.634, "c": 5.527}, "sites": [["La", "1a", 0, 0, 0], ["Pt", "6i", 0.5, 0, 0.248], ["B", "2d", "1/3", "2/3", 0.5]], "relaxed_in": "r²SCAN", "before_relaxation": {"source": "a calculated one from the Alexandria database", "space_group": "P6/mmm", "cell": {"a": 5.672, "c": 5.565}, "sites": [["La", "1a", 0, 0, 0], ["Pt", "6i", 0.5, 0, 0.2474], ["B", "2d", "1/3", "2/3", 0.5]]}}, "values": {"formation_energy_eV_per_atom": -0.76, "energy_above_hull_meV_per_atom": 0, "cohesive_energy_eV_per_atom": 6.36, "band_gap_eV": 0.0, "states_at_fermi_level_per_eV_per_atom": 0.3, "unenhanced_sommerfeld_coefficient_mJ_per_K2_per_mol_of_atoms": 0.71, "density_g_per_cm3": 14.54, "volume_Å3_per_atom": 16.88, "magnetic_order": "none", "formation_energy_with_spin_orbit_eV_per_atom": -0.722, "band_gap_with_spin_orbit_eV": 0.0, "states_at_fermi_level_with_spin_orbit_per_eV_per_atom": 0.32, "dimensions_of_bonding": 3, "is_polar": false, "nearest_neighbours_Å": {"Pt–B": 2.14, "La–Pt": 3.13}, "neighbours": {"La": "12 Pt at 3.13 Å", "Pt": "2 B at 2.14 Å (99° apart), 6 Pt (1 at 2.74, 1 at 2.79 and 4 at 2.82 Å) and 2 La at 3.13 Å", "B": "6 Pt at 2.14 Å [BPt₆ trigonal prism]"}, "lowest_mixture_of_other_formulas": [{"formula": "LaPt4B", "space_group": "P6/mmm", "share_of_atoms": 0.667, "formation_energy_eV_per_atom": -0.886, "structure_is_from": "the Materials Project"}, {"formula": "Pt2B", "space_group": "Pnnm", "share_of_atoms": 0.333, "formation_energy_eV_per_atom": -0.285, "structure_is_by_analogy": true}], "energy_above_that_mixture_meV_per_atom": -74}, "notes_on_the_results": {"notes": ["The relaxed crystal is itself among the listed phases, one from Alexandria.", "No lower state came from starting with parallel spins."]}, "run_times": {"relaxation_and_ground_state": ["The learned potential PET-MAD, first guess at the structure, which DFT may not use (9 atoms): 18 s on 4 vCPUs (AMD EPYC).", "Our DFT code, r²SCAN single point, 5 runs (9 atoms): from 9 s (4×4×4 k-mesh, spin-polarised) to 18 s (9×9×9 k-mesh) on 4 vCPUs (AMD EPYC), summing to 67 s.", "Our DFT code, r²SCAN relaxation (9 atoms, 7×7×7 k-mesh, 5 steps): 19 s on 4 vCPUs (AMD EPYC).", "Our DFT code, r²SCAN single point with band energies (9 atoms, 7×7×7 k-mesh, bands at 133 k-points): 21 s on 4 vCPUs (AMD EPYC).", "Our DFT code, r²SCAN single point with density of states (9 atoms, 150 k-points, 1,200-point k-mesh for the density of states): 13 s on 4 vCPUs (AMD EPYC).", "Our DFT code, r²SCAN+SOC single point with density of states (9 atoms, 150 k-points, 1,200-point k-mesh for the density of states): 20 s on 16 vCPUs (AMD EPYC).", "Together these used 15 vCPU-minutes."]}}